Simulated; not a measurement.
{"formula": "CsH2PO4", "space_group": "P2_1/m", "property": "sound speeds, the Debye temperature, and rough estimates of the thermal conductivity", "method": {"name": "Christoffel's equation for sound, starting from the crystal as relaxed in r²SCAN", "program": "VASP 6.6.1", "run_in": "r²SCAN", "by_quantity": ["Debye temperature, longitudinal speed of sound, transverse speed of sound: r²SCAN, from the elastic constants"], "in_general": "The elastic constants, from strained cells in the ground state's own method, give the speeds and the Debye temperature. Cahill's model gives the conductivity of a glass, and Slack's formula a rough one for the crystal, with no scattering calculated and the anharmonicity guessed from Poisson's ratio. In our test on 51 measured crystals, with r²SCAN's elastic constants, Slack's was typically off by a factor of 2.6, either way. The ground state's own program gives the stresses. Our own scripts fit the elastic constants to them, and apply the published formulas.", "caveats": ["In the real crystal, the H of each of the shortest hydrogen bonds lies in one of two places at random. Here it lies midway between them."]}, "caution": "Some of these results are doubtful; see the notes after them.", "values": {"longitudinal_sound_speed_of_a_polycrystal_in_km/s": 3.45, "shear_sound_speed_of_a_polycrystal_in_km/s": 1.83, "Debye_mean_of_the_sound_speeds_in_km/s": 1.95, "highest_sound_speed_in_any_direction_in_km/s": 5.1, "lowest_sound_speed_in_any_direction_in_km/s": 1.23, "acoustic_impedance_of_a_polycrystal_in_MRayl": 11.4, "Debye_temperature_from_the_elastic_constants_in_K": 239, "least_lattice_thermal_conductivity_at_300_K_by_Cahill's_model_in_W/(m_K)": 0.63, "lattice_thermal_conductivity_at_300_K_by_Slack's_formula_in_W/(m_K)": 0.5}, "structure": {"cell": {"a": 4.914, "b": 6.282, "c": 7.935, "beta": 108.64}, "sites": [["Cs", "2e", 0.4719, 0.25, 0.7335], ["H", "2a", 0, 0, 0], ["H", "2e", 0.6773, 0.25, 0.349], ["P", "2e", 0.0296, 0.25, 0.2324], ["O", "2e", 0.3497, 0.25, 0.3193], ["O", "2e", 0.8929, 0.25, 0.3875], ["O", "4f", 0.0837, 0.5482, 0.879]], "relaxed_in": "r²SCAN", "starting_structure": "a calculated one from the Materials Project"}, "notes_on_the_results": {"notes": ["Sound, from the elastic constants by VASP's r²SCAN: in a polycrystal 3.45 km/s lengthwise and 1.83 in shear, from a bulk modulus of 24.5 GPa, a shear modulus of 11.0 GPa and a density of 3.29 g/cm³. Its acoustic impedance is 11.4 MRayl.", "The three waves' speeds in km/s are 5.09, 1.67 and 1.27 along a; 3.31, 1.93 and 1.52 along b; 3.14, 1.89 and 1.83 along c. Over all directions they range from 1.23 to 5.10.", "Debye temperature: 239 K, from a mean speed of 1.95 km/s, which is over the single crystal's directions and weights the slowest waves most.", "Cahill's model gives 0.63 W/(m K) at 300 K for the conductivity that its lattice would have as a glass, which is roughly the least that it could have.", "Slack's formula gives 0.48 W/(m K) at 300 K, for 16 atoms in the primitive cell and a Grüneisen parameter of 1.80, which is only guessed from Poisson's ratio, 0.30. No scattering of phonons was calculated. That is under the value for a glass, so one of the two estimates has failed here."]}, "run_times": {"this_calculation": ["The learned potential PET-OMat, finite-difference Hessian to precondition DFT's relaxation, 9 runs (16 atoms): 11 to 12 s each on 4 vCPUs (AMD EPYC), summing to 1.7 min.", "VASP, r²SCAN relaxation in a fixed cell for the elastic constants, 9 runs (16 atoms, 72 k-points): from 3.7 min to 9.0 min (both of those: 4 steps) on 16 vCPUs, summing to 56 min.", "Together these used 15 vCPU-hours."]}}